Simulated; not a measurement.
{"formula": "Sc3Co2Al", "space_group": "P4/mmm", "property": "optical response and colour of a metal", "method": {"name": "r²SCAN", "program": "dft", "known_error": "In our tests on 21 metals, its reflectance near 633 nm missed the measured one by 4 percentage points in the median, but by 19 to 28 in copper, TiN and AuAl₂, and in an earlier test by 38 in VN."}, "notes": ["The spectrum is that of independent particles, without local fields or spin–orbit coupling. The free electrons' damping isn't calculated, but taken as 0.1 eV. The transitions between bands are smeared by 0.1 eV, and their lifetimes, which would smooth peaks and dips, are left out.", "A reflectance is a flat surface's at normal incidence, and the colour is that of its mirror reflection in daylight. They and ε are means over polarisations. The film is free-standing and has that mean ε, and the sunlight is AM1.5G. The sphere is far smaller than the wavelength, and a value for a range is a mean over photon energy. The dip is the lowest clear local minimum from 390 to 750 nm, and its place is only rough.", "These are the figures of the magnetic order that is given, and can change much with that order. The plasma energy and colour can be far off if the moments are false.", "The lowest plasmon is taken as the first energy at which ε₁ rises through zero with an ε₂ under 2, or under 5 if that zero is sharp. The strongest peak of energy loss can lie far higher. Over 8 eV ε₁ often grazes zero, so the plasmon can be many eV wide, and another zero could have counted. Its energy hasn't been tested against measurement.", "The remaining notes are on the crystal's structure and ground state.", "r²SCAN can give a metal moments that are too large, or that the real one lacks, and can choose the wrong order."], "structure": {"cell": {"a": 3.215, "c": 9.835}, "sites": [["Sc", "1a", 0, 0, 0], ["Sc", "2g", 0, 0, 0.3105], ["Co", "2h", 0.5, 0.5, 0.1642], ["Al", "1d", 0.5, 0.5, 0.5]], "relaxed_in": "r²SCAN", "starting_structure": "a calculated one from the Alexandria database"}, "values": {"unscreened_plasma_energy_of_free_electrons_eV": 3.38, "least_unscreened_plasma_energy_over_polarisations_eV": 0.64, "polarisation_of_plasmon_and_onset": "across c", "lowest_plasmon_eV": 13.99, "interband_onset_eV": null, "reflectance_percent": {"450 nm": 52, "550 nm": 48, "633 nm": 45, "650 nm": 45}, "permittivity_at_633_nm": {"ε1": 7.8, "ε2": 16}, "dip_in_reflectance": {"wavelength_nm": 720, "reflectance_percent": 44}, "interband_ε2": {"0.5 eV": 58, "0.75 eV": 27, "1 eV": 25, "1.25 eV": 19, "1.5 eV": 17, "2 eV": 16, "3 eV": 16, "5 eV": 8.4}, "colour_CIELAB": {"L*": 75, "a*": -2, "b*": -4, "C*": 5}, "sunlight_absorbed_by_an_opaque_piece_percent": 48, "daylight_through_a_10_nm_film_percent": 24, "width_of_hyperbolic_range_eV": 0.03, "absorption_of_a_small_sphere_in_water_um2_per_um3": {"400 to 700 nm": 12, "700 to 1350 nm": 6.8}, "mean_interband_ε2_from_800_to_2500_nm": 27}, "ground_state": {"method": "r²SCAN", "program": "dft", "energy_above_hull_meV_per_atom": 0, "magnetic_order": "antiferromagnetic"}, "notes_on_the_results": {"notes": ["The free electrons' plasma energy is 3.38 eV (4.1 across c and 0.6 along c). The plasmon is given for light polarised across c, where the crystal conducts best. That polarisation's ε₁ first rises through zero at 1.15 eV, but with an ε₂ of 15 that is too damped to count as a plasmon. The lowest zero that is sharp, or has little loss, is the plasmon at 13.99 eV.", "Up to 8 eV, the mean ε₂ of the transitions between bands has local peaks of 59 at 0.5 eV and 21 at 2.5 eV. For light polarised across c, the ε₂ of the transitions between bands is already over 1 at 0.3 eV, the lowest energy that is looked at, so no onset is given. A clear window, in which it stays under 1 just above the plasmon, is looked for only where the plasmon lies under 5 eV.", "At 633 nm, depending on the polarisation, it reflects 44% across c and 48% along c, a contrast of 4 points.", "The absorption of a small sphere of it in water has no strong, clear peak between 0.5 and 5 eV, but rises to 62 μm² per μm³ by 5 eV. The sphere's plasmon needs ε₁ near −3.5 and a small ε₂.", "From 0.3 eV, the lowest energy that is looked at, to 1.14 eV, ε₁ is negative for one polarisation and positive for another, and that is the widest of several such stretches. But to count as hyperbolic it has to be larger in size than ε₂ in both, and no such range is 0.05 eV wide. Within that stretch it comes nearest at 0.30 eV, where ε is −104 + 80i across c and 78 + 15i along c."]}, "run_times": {"this_property": ["r²SCAN single point with independent-particle optics (12 atoms, 484 k-points, 242-point k-mesh for the optics, 183 bands, k·p interpolation between the k-points, spin-polarised): 70 s on 16 vCPUs (AMD EPYC)."]}}